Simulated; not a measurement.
{"formula": "LiPbPuCl6", "space_group": "P-31c", "property": "refractive index and optical absorption", "method": {"name": "r²SCAN+rVV10 by independent particles, moved to HSE06's gap, without excitons, local fields, phonons or spin–orbit coupling", "program": "dft", "known_error": "We have no test on magnets, and in our tests on 54 other crystals with direct gaps over 1.2 eV, it missed the refractive index measured below the gap by 3% on average."}, "notes": ["Spin–orbit coupling, which is left out, splits a partly filled f shell, and may change the gap and this spectrum markedly.", "The onsets share the error of HSE06's gap. We have no test on such magnets, and in our tests on four magnetic dioxides of actinides HSE06 missed the measured gap by 0.3 eV on average.", "The remaining notes are on the crystal's structure and ground state.", "A partly filled 5f shell has several states in r²SCAN, and a calculation can end in one that is up to 0.1 eV per atom above the lowest, with another gap and another ranking of the magnetic orders.", "r²SCAN puts the filled 5f levels of plutonium too high and the empty ones too low, so the real gap may be much wider than r²SCAN's, as it was by 1.5 to 2 eV in our tests of three dioxides.", "With spin–orbit coupling a gap in r²SCAN+rVV10 is usually too narrow, so it needn't be nearer the real one than the gap without.", "r²SCAN+rVV10 can choose the wrong magnetic order, or give one to a crystal that really has none."], "caution": "Some of these results are doubtful; see the notes after them.", "structure": {"cell": {"a": 6.773, "c": 12.339}, "sites": [["Li", "2c", "1/3", "2/3", 0.25], ["Pb", "2b", 0, 0, 0], ["Pu", "2d", "2/3", "1/3", 0.25], ["Cl", "12i", 0.0179, 0.363, 0.1304]], "relaxed_in": "r²SCAN+rVV10", "starting_structure": "a calculated one from the Alexandria database"}, "values": {"refractive_index_at_long_wavelengths": 1.79, "electronic_permittivity": 3.2, "refractive_index_at_589_nm": 1.82, "refractive_index_at_589_nm_by_polarisation": {"across c": 1.82, "along c": 1.8}, "birefringence_at_long_wavelengths": 0.022, "birefringence_at_589_nm": 0.023, "abbe_number": 40, "onset_of_direct_absorption_at_1_per_μm_eV": 3.83, "onset_above_band_gap_eV": 0.3, "onset_of_direct_absorption_at_10_per_μm_eV": 5.62, "direct_absorption_at_589_nm_per_μm": 0, "efficiency_of_an_ideal_solar_cell_0.5_μm_thick_by_direct_absorption_percent": 0.3}, "ground_state": {"method": "r²SCAN+rVV10", "program": "dft", "energy_above_hull_meV_per_atom": 59, "magnetic_order": "ferromagnetic", "kind_of_order_is_decided_in_this_method": false}, "notes_on_the_results": {"notes": ["Every transition is moved up by 2.47 eV, which makes the least direct gap 3.56 eV, as in HSE06. The band gap in HSE06 is 3.53 eV, and without phonons nothing is absorbed between the two.", "The transition across r²SCAN+rVV10's least direct gap, at M, is forbidden or nearly so: its Kane energy 2|p|²/m is under 0.01 eV. No transition at that point up to 3.0 eV higher has a mean Kane energy of 1 eV.", "The polarisations' onsets lie close together: their spread, from where one reaches 1 per μm to where all do, is 0.04 eV.", "Up to 11 eV, the mean ε₂, smoothed by 0.1 eV, has peaks of 0.94 at 5.8 eV, 1.0 at 6.4 eV, 4.2 at 7.7 eV and 5.5 at 8.7 eV.", "The shift exceeds the gap that it corrects, so the strength of the absorption near the edge is uncertain. Where that absorption is strong, the index is uncertain too, even at long wavelengths. In a magnet one shift for all transitions is crude, and those within an ion's own shell, which colour many such crystals, are missing. Its magnetic order, with its orbitals, has less symmetry than the given structure, and so adds to any difference between polarisations. Domains, or warmth, would average that part out. With Pb and Pu, spin–orbit coupling could lower the edge by anything from almost nothing to about 1.2 eV, and no value from this spectrum is corrected for that. If p, d or f levels of Pb and Pu form a band edge, spin–orbit coupling mixes them, which can brighten a weak or forbidden transition, though not one that parity forbids. r²SCAN+rVV10 misplaces the f levels of Pu, so the transitions from or to them are unreliable.", "The order of its spins splits polarisations that the given structure makes alike, so the spread of the onsets is unsure, and the birefringence may owe something to that order.", "The remaining notes are on the crystal's structure and ground state.", "The ground state's moments on plutonium are the spins alone, without the orbital moments that spin–orbit coupling brings. The real moments on plutonium, and their order, may be quite different, or they may vanish.", "The magnetic order is undecided, since the lowest states are too close to rank with confidence.", "A distortion to a lower symmetry strains the crystal by up to 0.6% and shifts atoms by up to 0.01 Å, which is averaged out in the structure that is given."]}, "run_times": {"this_property": ["HSE06 single point with band energies, 2 runs (18 atoms, 18 k-points, bands at 4 k-points, spin-polarised): 9.3 to 11 min each on 16 vCPUs (Intel Xeon).", "PBEsol+U single point, 2 runs (18 atoms, 9 k-points, spin-polarised): 20 to 55 s each on 4 vCPUs (Intel Xeon).", "PBEsol+U search for the lowest filling of the orbitals (18 atoms, 9 k-points, spin-polarised, light settings): 1.9 min on 4 vCPUs (Intel Xeon).", "r²SCAN+rVV10 single point with independent-particle optics, 2 runs (18 atoms, 96 k-points, spin-polarised): 3.8 min (1 k-point for the optics, 52 empty bands) and 18 min (112 empty bands, k·p interpolation between the k-points) on 16 vCPUs (Intel Xeon).", "Together these used 11 vCPU-hours."]}}